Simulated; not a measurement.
{"formula": "KLi6RhO6", "space_group": "R-3m", "property": "relaxed structure and formation energy", "method": {"name": "r²SCAN", "program": "dft", "known_error": "On oxides and halides in our tests, it missed measured formation enthalpies by 0.07 eV per atom and volumes by 1% on average. Its competing phases and elements may have used any of our builds. Put on one zero, their energies agreed within 0.13 meV per atom in nine of ten, but about one magnetic run in fifty ended in another state."}, "notes": ["A learned potential took the relaxation's first steps, and DFT finished it. No distortion of lower symmetry was looked for, except any that an order of spins or orbitals brings, so the crystal may be unstable against one.", "The hull is built from a list of measured and predicted phases of these elements, in the same method. Most of those were relaxed by a learned potential and then loosely by DFT, which in a few left the potential's cell as it was.", "In our tests the cohesive energies of 22 transition metals missed by 0.4 eV per atom on average, and a compound carries its elements' errors in proportion.", "The states at the Fermi level are averaged over about 0.1 eV.", "The formation energy is relative to bcc K, bcc Li, fcc Rh and O₂ molecules.", "Our list of phases has no other structure of this formula, so none was compared.", "Without a U, r²SCAN can turn an insulating oxide or halide with moments into a metal.", "The calculation leaves out spin–orbit coupling, which is strong on Rh, and can change or remove the moments, and with them the order and any gap.", "r²SCAN can give a metal moments that are too large, or that the real one lacks, and can choose the wrong order."], "caution": "Some of these results are doubtful; see the notes after them.", "values": {"formation_energy_eV_per_atom": -1.716, "energy_above_hull_meV_per_atom": 0, "cohesive_energy_eV_per_atom": 4.06, "band_gap_eV": 0.0, "states_at_fermi_level_per_eV_per_atom": 0.2, "unenhanced_sommerfeld_coefficient_mJ_per_K2_per_mol_of_atoms": 0.46, "density_g_per_cm3": 3.44, "volume_Å3_per_atom": 9.65, "magnetic_order": "ferromagnetic", "kind_of_order_is_decided_in_this_method": true, "net_moment_μB_per_formula_unit": 2.0, "dimensions_of_bonding": 3, "is_polar": false, "nearest_neighbours_Å": {"Li–O": 1.91, "Rh–O": 1.99, "K–Li": 2.94}, "neighbours": {"K": "12 Li at 2.94 Å and 12 O (6 at 2.94 and 6 at 3.04 Å)", "Li": "4 O (2 at 1.91 and 2 at 1.95 Å), 5 Li (2 at 2.36, 1 at 2.64 and 2 at 2.74 Å), 1 Rh at 2.74 Å and 2 K at 2.94 Å", "Rh": "6 O at 1.99 Å [RhO₆ octahedron]", "O": "4 Li (2 at 1.91 and 2 at 1.95 Å), 1 Rh at 1.99 Å and 2 K at 2.94 and 3.04 Å"}, "shortest_distances_of_other_pairs_Å": {"K–Rh": 3.54}, "lowest_mixture_of_other_formulas": [{"formula": "Li3RhO4", "space_group": "C2/m", "share_of_atoms": 0.408, "formation_energy_eV_per_atom": -1.613, "structure_is_from": "OQMD"}, {"formula": "Li2O", "space_group": "Fm-3m", "share_of_atoms": 0.383, "formation_energy_eV_per_atom": -1.982, "structure_is_from": "the Materials Project"}, {"formula": "K3LiRhO4", "space_group": "C2/c", "share_of_atoms": 0.184, "formation_energy_eV_per_atom": -1.456, "structure_is_from": "OQMD"}, {"formula": "K4(O2)3", "space_group": "R3c", "share_of_atoms": 0.025, "formation_energy_eV_per_atom": -1.043, "structure_is_by_analogy": true}], "energy_above_that_mixture_meV_per_atom": -5}, "structure": {"cell": {"a": 8.127, "c": 7.09}, "sites": [["K", "3a", 0, 0, 0], ["Li", "18g", 0.3376, 0, 0.5], ["Rh", "3b", 0, 0, 0.5], ["O", "18h", 0.1173, 0.8827, 0.657]], "relaxed_in": "r²SCAN", "before_relaxation": {"source": "a guess, made by putting other elements into another crystal's structure, and relaxing or resizing it with learned potentials", "space_group": "R-3m", "cell": {"a": 8.111, "c": 7.13}, "sites": [["K", "3a", 0, 0, 0], ["Li", "18g", 0.3379, 0, 0.5], ["Rh", "3b", 0, 0, 0.5], ["O", "18h", 0.1181, 0.8819, 0.6566]]}}, "notes_on_the_results": {"notes": ["Through its 4 O, Li shares edges with 3 Li and 1 Rh, and corners with 6 Li (Li–O–Li 92 to 137°) and 2 Rh. Through its 6 O, Rh shares edges with 6 Li, and corners with 12 Li. That count leaves out K.", "The relaxed crystal is itself among the listed phases, one built by analogy with a form of KLi₆IrO₆.", "The Rh ions lie on a symmetry axis and, by a rough count from the net moment, may have their d level partly filled. Uniform strains that split it led to no clearly lower state, but no run started from a Jahn–Teller distortion that alternates from ion to ion. So r²SCAN could have missed a gap that needs such a distortion, or an order of the orbitals or charges.", "Its Fermi level lies about 0.3 eV above a gap of about 0.3 eV, with 1 electron between them for every 14 atoms, and about 0.4 eV below a gap of about 1.9 eV, with 2 holes between them for every 14 atoms."]}, "run_times": {"relaxation_and_ground_state": ["The learned potential PET-MAD, first guess at the structure, which DFT may not use (14 atoms): 12 s on 4 vCPUs (AMD EPYC).", "r²SCAN single point, 7 runs (14 atoms): from 15 s (80 k-points, spin-polarised) to 27 s (144 k-points, spin-polarised, light settings) on 4 vCPUs (Intel Xeon), summing to 2.6 min.", "r²SCAN single point, 11 runs (spin-polarised): from 8 s (14 atoms, 432 k-points, light settings) to 2.0 min (56 atoms, 256 k-points) on 16 vCPUs, summing to 6.8 min.", "r²SCAN relaxation, 2 runs (spin-polarised, 6 steps): 9 s (14 atoms, 7×7×7 k-mesh) and 34 s (28 atoms, 144 k-points) on 16 vCPUs.", "r²SCAN single point (28 atoms, 175 k-points, spin-polarised, light settings): 33 s on 16 vCPUs (Intel Xeon).", "r²SCAN single point with band energies, 2 runs (14 atoms, 1,024 k-points, spin-polarised): 17 s (bands at 28 k-points) and 36 s (bands at 170 k-points) on 16 vCPUs (Intel Xeon).", "Together these used 2.6 vCPU-hours."]}}